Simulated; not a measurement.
{"formula": "FeBeSi", "space_group": "Fdd2", "property": "spin–orbit splittings at the band edges", "method": {"name": "r²SCAN with spin–orbit coupling", "program": "dft", "known_error": "In our tests on 11 semiconductors with no atom heavier than tellurium, r²SCAN's split-off energies were typically 5% under the measured ones (in Carrier and Wei, arXiv:cond-mat/0403409), while its gaps are usually too narrow, and its spin splittings have had only one test against measurement (Sakano et al., arXiv:1205.3005)."}, "notes": ["The bands, and so the gap, were made self-consistent with spin–orbit coupling, with no atom moved.", "Coordinates of k are in the reciprocal axes of the conventional cell.", "The remaining notes are on the crystal's structure and ground state.", "In an intermetallic compound, boride, carbide or silicide of a transition metal, the gap in r²SCAN can be too wide as well as too narrow."], "structure": {"cell": {"a": 4.142, "b": 7.776, "c": 7.131}, "sites": [["Fe", "8a", 0, 0, 0], ["Be", "8a", 0, 0, 0.3263], ["Si", "8a", 0, 0, 0.6627]], "relaxed_in": "r²SCAN", "starting_structure": "a calculated one from the Alexandria database"}, "values": {"r²SCAN_gap_without_the_coupling_eV": 0.94, "r²SCAN_gap_with_the_coupling_eV": 0.93, "valence_top_at": "near k = (0.5, 0.42, 0.5)", "conduction_bottom_at": "near k = (0.62, 0.01, 0.01)", "valence_spin_splitting_meV": 8, "valence_spin_splitting_coefficient_α_eV_Å": 0.11, "conduction_spin_splitting_meV": 10}, "ground_state": {"method": "r²SCAN", "program": "dft", "energy_above_hull_meV_per_atom": 0, "magnetic_order": "none"}, "notes_on_the_results": {"notes": ["Without the coupling, neither edge is a threefold level that lies clear of the other bands, so no split-off energy is given.", "Spins at the valence edge: the band's two branches lie 7.7 meV apart. The edge lies 0.067 Å⁻¹ from the zone-boundary point k = (0.5, 0.5, 0.5), where time reversal makes them meet, and 2.9 meV higher than the band there. Near that point they part by 2αk, with a linear coefficient α of 0.11 eV Å roughly along [3 1 0] and next to nothing across it. The spins keep mostly to one axis, roughly along [3 0 −1]. Their component along it makes up 96% of their squared length, with each direction of k weighted by its splitting squared. The points that are equivalent to it, or nearly, have other axes, and over them all the share is 73%. Rashba's pattern makes up 33% of the spins' squared length, with the same weights.", "Spins at the conduction edge: the band's two branches lie 9.5 meV apart. The edge is a valley away from the k-points at which time reversal makes them meet, so it has no linear coefficient."]}, "run_times": {"this_property": ["r²SCAN+SOC single point with band energies (6 atoms, 256 k-points, with a search for the band edges over many further k-points): 7 s on 16 vCPUs (Intel Xeon)."]}}